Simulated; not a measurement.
{"series": "A molecule breaks one of a surface atom's bonds (the etchant: HF; the proton's relay: H₂O; the surface: amorphous Si₃N₄ with 4.3 NH₂ and 4.3 NH per nm²; the site: 2; the atom's end groups: (NH₂); the atom's bonds to the solid: 3; the kind of bond: one to the solid)", "what_changes": "the bond", "about": "These values are gathered from the members' own records, and the series may have further members that aren't given here. A pair of members is compared in the methods that have both. The methods disagree on it if two put it in opposite orders, each by more than any stated margin, and it's otherwise too close to tell if one is within that margin. Signs are counted likewise. A percentage is null where the mean size is within the margin. Agreement between methods doesn't show that they're right.", "quantities": [{"quantity": "the adsorption energy, in eV", "methods_and_checks": ["Plane-wave PAW DFT on slabs in VASP 6.6.1, with no zero-point terms. A learned potential proposed the structures, r²SCAN+rVV10 converged them, and any other method is a single point on those. Where 17 saddles from the same search were set against experiments, mostly for small molecules on silicon and metals, r²SCAN+rVV10's energy from the gas was off by 0.38 eV on average (70% of their mean size), and too low in 16. Against seven measured activation energies of eliminations from silanes, halodisilanes and germanes in the gas, r²SCAN+rVV10 with zero-point terms was off by 0.18 eV on average (8%), and missed our mark on the changes between like reactions (0.28 eV off, or about 100% of their mean size). On those molecules ωB97M-V (7%) and CCSD(T) (5%) met our marks. The highest step of one atom's removal didn't predict the measured activation energies of eight whole etches of Si and SiO₂, and missed our mark. Three of those, all by halogens or their atoms, had a stage for which no path to a stable product was found, and the other five were off by 0.8 eV on average (about 80%). These checks, and any counts of repeated searches, are from calculations in our DFT code, another code. The quickest 26 of 28 steps that were searched afresh in both codes had the same sort of outcome, though in one a search found only a part of the path. Their r²SCAN+rVV10 barriers and other energies differed by a mean 0.018 eV (under 2%), and by at most 0.05 eV but for two reaction energies (0.13 and 0.28 eV), whose searches probably found different products. The other 2 weren't compared. RPBE has no dispersion term, so can put a state that dispersion binds, as it does a large adsorbed molecule, far too high. The methods' agreement is therefore also counted without it."], "members": [{"member": "to *N (a back bond)", "note": "Its own record lists a doubt.", "r²SCAN+rVV10": -1.74, "HSE06-D3(BJ)": -1.69, "rev-vdW-DF2": -1.68, "RPBE": -1.02}, {"member": "to *NH (a back bond)", "note": "Its own record lists a doubt. The bond may stay as a dative one, so this is an addition across it.", "r²SCAN+rVV10": -1.74, "HSE06-D3(BJ)": -1.69, "rev-vdW-DF2": -1.68, "RPBE": -1.02}], "agreement": {"margin": 0.03, "all methods but RPBE": {"on_each_member's_sign": {"agree": 2, "disagree": 0}, "on_each_pair's_order": {"agree": 0, "disagree": 0, "too_close_to_tell": 1}}, "all methods": {"on_each_member's_sign": {"agree": 2, "disagree": 0}, "on_each_pair's_order": {"agree": 0, "disagree": 0, "too_close_to_tell": 1}}, "HSE06-D3(BJ) against r²SCAN+rVV10": {"on_each_member's_sign": {"agree": 2, "disagree": 0}, "on_each_pair's_order": {"agree": 0, "disagree": 0, "too_close_to_tell": 1}, "mean_difference": 0.05, "mean_absolute_difference_as_percent_of_the_mean_size": 2.9, "mean_absolute_difference_in_changes_between_members_as_percent_of_their_mean_size": null}, "rev-vdW-DF2 against r²SCAN+rVV10": {"on_each_member's_sign": {"agree": 2, "disagree": 0}, "on_each_pair's_order": {"agree": 0, "disagree": 0, "too_close_to_tell": 1}, "mean_difference": 0.06, "mean_absolute_difference_as_percent_of_the_mean_size": 3.4, "mean_absolute_difference_in_changes_between_members_as_percent_of_their_mean_size": null}, "RPBE against r²SCAN+rVV10": {"on_each_member's_sign": {"agree": 2, "disagree": 0}, "on_each_pair's_order": {"agree": 0, "disagree": 0, "too_close_to_tell": 1}, "mean_difference": 0.72, "mean_absolute_difference_as_percent_of_the_mean_size": 41.4, "mean_absolute_difference_in_changes_between_members_as_percent_of_their_mean_size": null}}}]}